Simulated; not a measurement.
{"formula": "Sc6Rh7Al16", "space_group": "Fm-3m", "property": "orbital make-up of the electronic states", "method": {"name": "r²SCAN, with Löwdin's projections of the states", "program": "our DFT code", "known_error": "In our tests on 61 crystals, our DFT code and VASP agreed within 0.05 eV on a centre and 1 point on a share nine times in ten, but another choice of orbitals often changes a share by 10 to 60% of itself, and typically moves a centre by 0.1 eV, or by 0.3 for an early metal's d and 0.7 for a metal's p."}, "notes": ["Our DFT code projects the states on free atoms' orbitals, made orthogonal by Löwdin's method, and our own script averages over energy, so counts and shares are approximate.", "A shell's centre is the mean energy of the middle 80% of its filled states, over all its element's atoms, and its marks are the means around their 10% and 90% points. Its count includes its share of the bonds, so a formally empty shell has one too.", "Energies are from the Fermi level, and states are counted down to −12 eV, or −17 for Sc 3d and Al 3p. A shell may have gaps between its marks, so its centre is a mean and needn't be a level. Weight in a distant band can pull a mark far out, and the centre too.", "Densities of states are of both spins, and are converged to about 5%, except beside narrow peaks and in dips. Those at the Fermi level are averaged over about 0.1 eV, so beside a steep edge they take in its tail.", "The rest of the states lies in shells that aren't named, such as most elements' outer s, or in no orbital, as between the atoms. Most metals' empty p shells aren't projected on, so their neighbours' counts and shares take in part of that weight.", "The d shell of Sc is wide enough to take in part of the neighbours' states, so its weight in the filled states and at the Fermi level can be too high."], "values": {"filled_shells": {"Sc 3d": {"electrons_per_atom": 1.8, "centre_eV": -1.91, "lower_mark_eV": -5.2, "upper_mark_eV": -0.3}, "Rh 4d": {"electrons_per_atom": 8.5, "centre_eV": -3.3, "lower_mark_eV": -5.1, "upper_mark_eV": -1.6}, "Al 3p": {"electrons_per_atom": 2.3, "centre_eV": -3.76, "lower_mark_eV": -7.7, "upper_mark_eV": -0.8}}, "states_at_the_fermi_level_per_eV_per_atom": 0.47, "mean_states_per_eV_per_atom_in_ranges_from_the_fermi_level": {"−1.5 to 0 eV": 0.45, "−0.3 to 0 eV": 0.29, "0 to 0.3 eV": 0.93, "0 to 1.5 eV": 0.51}, "shares_at_the_fermi_level_percent": {"Sc 3d": 47, "Al 3p": 26, "Rh 4d": 17, "the rest": 10}, "states_at_the_fermi_level_per_eV_per_atom_of_its_element": {"Sc 3d": 1.09, "Rh 4d": 0.33, "Al 3p": 0.22}}, "structure": {"cell": {"a": 12.3}, "sites": [["Sc", "24e", 0.2949, 0, 0], ["Rh", "4a", 0, 0, 0], ["Rh", "24d", 0, 0.25, 0.25], ["Al", "32f", 0.1197, 0.1197, 0.1197], ["Al", "32f", 0.3327, 0.3327, 0.3327]], "relaxed_in": "r²SCAN", "starting_structure": "a calculated one from the Materials Project"}, "ground_state": {"method": "r²SCAN", "program": "our DFT code", "energy_above_hull_meV_per_atom": 4, "magnetic_order": "none"}, "notes_on_the_results": {"notes": ["Within 1.5 eV of the Fermi level the density of states, per eV and atom and averaged over about 0.1 eV, is highest (1.17) at the upper end of that range. Within 1.5 eV of the Fermi level it is lowest (0.11) at +1.20 eV."]}, "run_times": {"this_property": ["Our DFT code, r²SCAN single point with density of states (29 atoms, 5×5×5 k-mesh, 10×10×10 k-mesh for the density of states): 31 s on 16 vCPUs (AMD EPYC)."]}}